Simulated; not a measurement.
{"formula": "Eu2PI", "space_group": "R-3m", "property": "electric field gradients and quadrupole couplings", "method": {"name": "r²SCAN+rVV10", "program": "dft", "known_error": "In our tests on 74 crystals, none a known magnet or with a U, 83 quadrupole couplings lay typically 10% from the measured ones, but small ones can be far off, and in four salts with nearly degenerate d orbitals Fe's Mössbauer splittings were mostly 1.6 to 3 times too large."}, "notes": ["The gradients are for atoms at rest. Vzz is the tensor's principal value of largest size. A coupling is the size of eQVzz/h, for the isotope's tabulated quadrupole moment Q (Stone, IAEA, INDC(NDS)-0833, 2021).", "Spin–orbit coupling is left out, which can move the gradients at and beside Eu and I. In our tests it moved some heavy elements' by next to nothing, and Bi's in Bi₂Se₃ by over half.", "We haven't compared a gradient at Eu with measurement, so the known error doesn't cover it.", "The gradients are those of the magnetic state, whose order, uneven filling of the orbitals or slight distortion can give a site a gradient or an asymmetry that the structure's symmetry forbids. Where it makes a site's atoms differ, the largest is given. An NQR line leaves out the hyperfine field of that order, which would split it.", "The remaining notes are on the crystal's structure and ground state.", "r²SCAN can make the volume of a compound of divalent Eu 5% too small."], "caution": "Some of these results are doubtful; see the notes after them.", "structure": {"cell": {"a": 4.354, "c": 22.654}, "sites": [["Eu", "6c", 0, 0, 0.2666], ["P", "3a", 0, 0, 0], ["I", "3b", 0, 0, 0.5]], "relaxed_in": "r²SCAN+rVV10", "starting_structure": "a measured one from the Crystallography Open Database"}, "values": {"sites": {"Eu": {"Vzz_1e21_V_per_m2": 5.25, "asymmetry": 0.0, "isotope": "151Eu", "quadrupole_coupling_size_MHz": 115, "highest_NQR_line_MHz": 34.4}, "P": {"Vzz_1e21_V_per_m2": 1.14, "asymmetry": 0.0}, "I": {"Vzz_1e21_V_per_m2": 2.39, "asymmetry": 0.0, "Vzz_axis": "along c", "isotope": "127I", "quadrupole_coupling_size_MHz": 39.8, "highest_NQR_line_MHz": 11.9}}}, "ground_state": {"method": "r²SCAN+rVV10", "program": "dft", "energy_above_hull_meV_per_atom": 0, "magnetic_order": "ferromagnetic", "kind_of_order_is_decided_in_this_method": false}, "notes_on_the_results": {"notes": ["By Löwdin's projections, I's p orbital along the axis of Vzz holds 1.71 electrons, and the two across it 1.75 each on average. These counts move charge from anions to cations, so they compare only between sites with like neighbours, and to about 0.03 electron. In our tests an imbalance of under 0.2 electron followed the gradient poorly.", "At Eu and P, a coarser mesh of k-points may change the gradient by up to a quarter, or by 0.04 × 10²¹ V/m² where it is small.", "The remaining notes are on the crystal's structure and ground state.", "Its volume ends 6% smaller than in the measured structure from which it began, which is beyond the usual error.", "The magnetic order is undecided, since the lowest states are too close to rank with confidence.", "r²SCAN puts europium's filled 4f states too high, which often closes a gap, and then makes its magnetic order unreliable. In that functional the crystal's electrons nearly fill whole bands, so the real one may well be a semiconductor.", "Spin–orbit coupling takes the ground state's density of states at the Fermi level from 0.41 to 0.97 per eV per atom. So large a change may come from a sharp peak, and is then unreliable.", "r²SCAN+rVV10 can choose the wrong magnetic order in a metal."]}, "run_times": {"this_property": ["r²SCAN+rVV10 single point with electric field gradients, 2 runs (4 atoms, spin-polarised): 49 s (4,000 k-points) and 80 s (8,788 k-points) on 16 vCPUs (AMD EPYC).", "r²SCAN+rVV10 single point (4 atoms, 2,048 k-points, spin-polarised): 30 s on 16 vCPUs (AMD EPYC).", "Together these used 42 vCPU-minutes."]}}